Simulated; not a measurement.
{"formula": "AgGaSe2", "space_group": "I-42d", "property": "a calculation that gave no result", "of": "the paramagnet's gap, local moments and mass enhancement, from its d electrons' repulsion", "method": {"name": "DFT+DMFT, starting from the crystal as relaxed in r²SCAN", "program": "Quantum ESPRESSO 7.5", "settings": {"double_counting": "fixed", "kelvin": 600, "anion_u": true}, "in_general": "Dynamical mean-field theory solves open d shells' density–density repulsion by quantum Monte Carlo, without magnetic order, spin–orbit coupling or correlations between atoms. It starts from DFT, with a fixed U lowering anions' p levels. U is from linear response (±0.5 eV), and J 70% of the atom's. Gaps are mostly within 1 eV of measurement (Fe₂O₃'s is nearly doubled), γ within about threefold. Some Mott insulators stay metallic. Its bands are r²SCAN's, or PBEsol's if that loop fails, lets a d count run away or loses a high spin. In our tests its gaps on r²SCAN's and PBEsol's bands differed by up to about 0.8 eV, either way. On r²SCAN's its γ was lower in 9 of 10 metals, typically by 15%, and so further below measurement in 8. On r²SCAN's bands over a third of the high-spin oxides of Mn, Fe and Co didn't settle, and so got no values. On PBEsol's, the fluoride MnF₂'s gap is 2 to 4 eV too narrow. Quantum ESPRESSO gives the bands and U. TRIQS gives the orbitals and lattice sums, and w2dynamics the Monte Carlo, which TRIQS repeats. Our own scripts run the loop, fit the self-energy, and derive gaps, masses and γ."}, "notes": ["Its times may leave out other runs that it had begun."], "structure": {"cell": {"a": 6.016, "c": 10.995}, "sites": [["Ag", "4a", 0, 0, 0], ["Ga", "4b", 0, 0, 0.5], ["Se", "8d", 0.2823, 0.25, 0.125]], "relaxed_in": "r²SCAN", "starting_structure": "a measured one from the Crystallography Open Database"}, "notes_on_the_results": {"notes": ["In PBEsol without spin, the d shell of Ag has under 0.25 states in the nearest 1.5 eV of the filled bands or of the empty ones. That is this method's cut-off, so it finds no open shell to correlate."]}, "run_times": {"this_calculation": ["Quantum ESPRESSO, PBEsol ground state with its orbital projections (8 atoms): 10 s on 16 vCPUs (Intel Xeon)."]}}